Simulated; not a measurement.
{"title": "First ligand exchange, on 4H-SiC(0001), with one OH on each top Si atom: SiMe₃(NMe₂) binds at O–H and loses NMe₂ as HNMe₂", "sort": "first ligand exchange", "process": "Steps of this sort occur in an inhibitor's adsorption for area-selective deposition. These molecules and this surface are one of many combinations that were calculated for comparison, and need not be a working process.", "equation": "O–H* + SiMe₃(NMe₂) → O–SiMe₃* + HNMe₂", "notation": "A star marks what is bound to the surface. Me is methyl and NMe₂ is dimethylamido.", "surface": "4H-SiC(0001), with one OH on each top Si atom", "molecules": ["SiMe₃(NMe₂), (dimethylamino)trimethylsilane (DMATMS)", "HNMe₂, dimethylamine"], "series": [{"series": "on several surfaces: SiMe₃(NMe₂) binds at X–H and loses NMe₂ as HNMe₂", "what_changes": "the surface", "here": "4H-SiC(0001), with one OH on each top Si atom"}], "method": {"slab": "The slab was cut from the bulk crystal, with 4 bilayers and an H-capped back. The lowest bilayer and its H are held. The best arrangements from annealing with the learned potential PET-MAD-S were at most 0.01 eV lower in DFT. The cell has r²SCAN+rVV10's own lattice constants. The full, ordered layer is an idealised ending. It ends on a hexagonally stacked bilayer, which is one of this polytype's two sorts of terrace. For this record DFT relaxed all but the 36 held atoms of the slab's 132 (Si₄₈C₄₈H₂₄O₁₂), in a periodic cell of 10.65 by 10.65 Å at 120° (0.98 nm²) that is 30 Å high.", "dft": "Plane-wave PAW DFT in our DFT code, with a cutoff of 540 eV (around which the plane waves fade out), the Γ point alone, Gaussian smearing of 0.01 eV and a dipole correction. Each gas is one molecule in a box, at the same cutoff. Structures were converged on r²SCAN+rVV10's own forces, to 0.03 eV/Å unless a doubt says otherwise, by our optimiser, in which a learned potential only chooses the next point. Each energy is then a single point with a search for lower electronic states, magnetic ones included. The values in HSE06-D3(BJ), rev-vdW-DF2, RPBE and ωB97M-V are such single points on r²SCAN+rVV10's structures, and not those methods' own minima or saddles. RPBE has no dispersion term, so can put a state that dispersion binds, as it does a large adsorbed molecule, far too high.", "search": "Paths were searched with the potential PET-MAD (PET-MAD-S 1.6, learned from r²SCAN without spin), with D3(BJ) added. From 3 choices of reacting atoms it relaxed 160 poses with the bonds half made, tried to climb from 13 of them to saddles, and drove the bonds from 52 other starts, and found 1 path. The choices were of these sorts: at an OH bonded to one Si, with that group's own hydrogen; at an OH bonded to one Si, whose proton is passed on by an OH bonded to one Si. A second learned potential made 74 further searches for saddles and relaxed 200 poses of the adsorbed gas. One of the lowest paths was then tried in DFT. Each saddle has a negative curvature in DFT, and was followed down on both sides. A lower path, or another reaction altogether, may exist. Any barrier between the gas and the path's start wasn't searched for in DFT.", "clusters": "A value “on a cluster” is the slab's in ωB97M-V, plus the named method's less ωB97M-V's on C5H19NOSi2, which is cut from each structure around the reacting atoms, with H on its 3 cut bonds. A gas is its own cluster. Those runs are our DFT code's, all-electron and scalar-relativistic, with the functionals in x2c-TZVPPall with added diffuse functions, and with no counterpoise correction. CCSD(T) is on restricted Hartree–Fock orbitals, with a frozen core and frozen natural orbitals, in x2c-TZVPPall, and MP2 adds the step to x2c-QZVPPall with diffuse functions, without extrapolating. Whatever the cluster leaves out, such as most of a molecule's binding by dispersion, stays the hybrid's. As a test of the cut, the change from r²SCAN+rVV10 to ωB97M-V in the barrier differs by 0.01 eV between cluster and slab, or 1% of that value.", "zero_point_terms": "They are harmonic, from the vibrations of 10 atoms at and around the reacting bonds, with all the others held. Each is for r²SCAN+rVV10's own states, and needn't suit a method whose value is between others. None is given for a value whose free molecule isn't wholly among those atoms. ", "warnings": "The optimiser's points go through the program's interface for dynamics, which can warn of a trajectory's energy whenever the search jumps to an unrelated structure. A real change of electronic state at a given structure shows against its single point, and is then listed as a doubt."}, "known_errors": ["This sort of step missed our check against measurements. Against 4 measured apparent activation energies, of silanes with silica's OH and of water with Al–CH₃, with zero-point terms added, r²SCAN+rVV10 was off by 0.27 eV on average (31% of their mean size), and too low in 2. On the same structures the error was 0.26 eV (30%) in HSE06-D3(BJ), 0.28 eV (33%) in rev-vdW-DF2, 0.48 eV (56%) in RPBE. Of 5 differences over 0.3 eV between those cases, r²SCAN+rVV10 had the right sign in 3, and was off by 0.45 eV (55%) on average. One reference was measured in supercritical CO₂, and one is our slope through two measured rates. No barrier of a metal precursor, or on a nitride, was checked. As a rough test of energies, one molecule's ligand exchanges in r²SCAN+rVV10 released this share of a whole cycle's measured heat, which includes the film's condensation: 72% for Al₂O₃.", "In 97 random steps of this kind, searched with one potential, a second search with twice the tries found a path more than 0.1 eV lower, or one with no barrier, in 16, where barriers averaged 0.9 eV. Three slower ones hadn't ended, and neither search can find a mechanism that wasn't among its routes.", "On our structures, mostly of non-metals, VASP's single points repeated 133 of r²SCAN+rVV10's barriers to 0.008 eV on average (1% of their mean size), and 159 reaction energies to 0.012 eV (1%). A finer k-mesh moved such values by under 0.01 eV on average (under 1%), and by 0.17 eV at most.", "Energies are electronic ones, extrapolated to no smearing, with no zero-point, thermal or entropy terms and no spin–orbit coupling. They hold for this slab and coverage, and the slab's size wasn't varied for this case."], "reacting_bonds": {"site_and_mechanism": "at an OH bonded to one Si, with that group's own hydrogen", "bonds_to_form": ["H114–N147", "Si133–O113"], "bonds_to_break": ["O113–H114"], "bonds_free_to_break_or_stay": ["Si133–N147"]}, "outcome": "One saddle was found on the path.", "values": [{"quantity": "barrier", "definition": "The energy of the saddle less that of the adsorbed complex. The path itself starts 0.08 eV above the latter, and no barrier between those two was calculated.", "eV": {"r²SCAN+rVV10": 1.68, "CCSD(T) on a cluster": 1.69, "HSE06-D3(BJ)": 1.73, "rev-vdW-DF2": 1.72, "RPBE": 2.45, "ωB97M-V": 1.69}, "agreement": "The slab's 4 methods with dispersion span 0.05 eV, or 3% of r²SCAN+rVV10's value.", "zero_point_term_to_add_eV": {"r²SCAN+rVV10": 0.03}}, {"quantity": "saddle's energy from the gas"}, {"quantity": "reverse barrier", "definition": "The energy of the saddle less that of the path's end.", "eV": {"r²SCAN+rVV10": 2.15, "CCSD(T) on a cluster": 2.18, "HSE06-D3(BJ)": 2.21, "rev-vdW-DF2": 2.09, "RPBE": 2.35, "ωB97M-V": 2.17}, "agreement": "The slab's 4 methods with dispersion span 0.12 eV, or 6% of r²SCAN+rVV10's value.", "zero_point_term_to_add_eV": {"r²SCAN+rVV10": -0.03}}, {"quantity": "largest rise", "definition": "Each method's own largest rise from one state to a later one, between the reactants and the products, among the states that it calculated. In r²SCAN+rVV10 it's from the adsorbed complex to the saddle.", "eV": {"r²SCAN+rVV10": 1.68, "CCSD(T) on a cluster": 1.69, "HSE06-D3(BJ)": 1.73, "rev-vdW-DF2": 1.72, "RPBE": 2.86, "ωB97M-V": 1.69}, "agreement": "The slab's 4 methods with dispersion span 0.05 eV, or 3% of r²SCAN+rVV10's value.", "zero_point_term_to_add_eV": {"r²SCAN+rVV10": 0.03}}, {"quantity": "adsorption energy", "definition": "The energy of the adsorbed complex less that of the reactants apart. It's negative where the gas binds, before it reacts. Only places near the reacting sites were searched.", "eV": {"r²SCAN+rVV10": -0.61, "CCSD(T) on a cluster": -0.66, "HSE06-D3(BJ)": -0.62, "rev-vdW-DF2": -0.55, "RPBE": 0.41, "ωB97M-V": -0.65}, "agreement": "The slab's 4 methods with dispersion agree on the sign, and span 0.10 eV, or 16% of r²SCAN+rVV10's value. RPBE, without dispersion, has the opposite sign to r²SCAN+rVV10."}, {"quantity": "reaction energy", "definition": "The energy of the products apart less that of the reactants apart. It's negative where the step releases energy. The surface after was relaxed from this path's end, and may not be in its lowest form.", "eV": {"r²SCAN+rVV10": -0.45, "CCSD(T) on a cluster": -0.52, "HSE06-D3(BJ)": -0.48, "rev-vdW-DF2": -0.32, "RPBE": 0.31, "ωB97M-V": -0.51}, "agreement": "The slab's 4 methods with dispersion agree on the sign, and span 0.19 eV, or 42% of r²SCAN+rVV10's value. RPBE, without dispersion, has the opposite sign to r²SCAN+rVV10."}, {"quantity": "reaction energy before anything leaves", "definition": "The energy of the path's end less that of the reactants apart.", "eV": {"r²SCAN+rVV10": -1.08, "CCSD(T) on a cluster": -1.14, "HSE06-D3(BJ)": -1.09, "rev-vdW-DF2": -0.91, "RPBE": 0.51, "ωB97M-V": -1.12}, "agreement": "The slab's 4 methods with dispersion agree on the sign, and span 0.21 eV, or 19% of r²SCAN+rVV10's value. RPBE, without dispersion, has the opposite sign to r²SCAN+rVV10."}, {"quantity": "desorption energy of what leaves", "definition": "The energy of the products apart less that of the path's end. It includes the surface's relaxation afterwards, and no barrier to it was searched for.", "eV": {"r²SCAN+rVV10": 0.63, "CCSD(T) on a cluster": 0.62, "HSE06-D3(BJ)": 0.61, "rev-vdW-DF2": 0.59, "RPBE": -0.2, "ωB97M-V": 0.61}, "agreement": "The slab's 4 methods with dispersion agree on the sign, and span 0.04 eV, or 6% of r²SCAN+rVV10's value. RPBE, without dispersion, has the opposite sign to r²SCAN+rVV10."}], "notes": ["Where two minima follow each other on the path, the saddle between them wasn't located. They can differ in conformation or in bonding.", "A separate search over sites and conformers found no product of this equation alone that lies more than 0.05 eV below this path's.", "No rate is given, since the barrier or the vibrations that were calculated don't support one."], "states": {"about": "All of these are r²SCAN+rVV10's, unless a key names another method. An atom's number is its place in the cell, and a bonded neighbour is any atom within about 1.3 times the sum of the covalent radii, which at a saddle can be a mere contact. Energies count from the surface before the step, with any arriving gas far away. An imaginary wavenumber is from DFT's curvature along a direction that the optimiser's model gave, so its size is a lower limit. Stiff vibrations are the harmonic ones above 1300 cm⁻¹, of the atoms around the reacting bonds alone. A slab's gap and edges are those of the whole thin slab at its k-points, surface states and underside included, so they aren't the material's own. Where a molecule has no bound empty level, its LUMO is a state of its box. The dipole is the whole cell's, and is positive where its positive end is on top.", "in_order": [{"state": "the surface before the step", "is": "a minimum", "lengths_Å": {"O113–H114": 0.97}, "stiff_vibrations_per_cm": [3681], "bonded_neighbours_Å": {"O113": "H114 0.97, Si87 1.65", "H114": "O113 0.97"}, "bader_charges_e": {"O113": -1.46, "H114": 0.63}, "gap_eV": {"r²SCAN+rVV10": 2.78, "HSE06-D3(BJ)": 3.37}, "band_edges_from_the_vacuum_eV": {"r²SCAN+rVV10": {"highest_filled": -5.78, "lowest_empty": -3.0}, "HSE06-D3(BJ)": {"highest_filled": -6.28, "lowest_empty": -2.91}}, "dipole_e_Å": -0.86}, {"state": "the arriving gas", "is": "a molecule of SiC₅H₁₅N", "lengths_Å": {"Si133–N147": 1.73}, "bonded_neighbours_Å": {"Si133": "N147 1.73, C138 1.87, C134 1.87, C142 1.88", "N147": "C148 1.45, C146 1.45, Si133 1.73"}, "bader_charges_e": {"Si133": 3.02, "N147": -1.51}, "homo_lumo_gap_eV": {"r²SCAN+rVV10": 4.76, "HSE06-D3(BJ)": 5.13}}, {"state": "the adsorbed complex", "is": "a minimum off the path, the lowest that was found with the gas whole, which may lie at another site", "energy_eV": -0.61, "lengths_Å": {"Si133–N147": 1.77, "N147–H132": 1.9, "H154–O127": 2.34}, "stiff_vibrations_per_cm": [3685], "bonded_neighbours_Å": {"O127": "H128 0.97, Si94 1.64", "H132": "O131 0.99", "Si133": "N147 1.77, C138 1.86, C134 1.87, C142 1.88", "N147": "C146 1.47, C148 1.47, Si133 1.77", "H154": "C148 1.09"}, "bader_charges_e": {"O127": -1.46, "H132": 0.65, "Si133": 3.0, "N147": -1.47, "H154": 0.03, "sum over the atoms from the gas": 0.06}, "gap_eV": {"r²SCAN+rVV10": 2.78, "HSE06-D3(BJ)": 3.37}, "dipole_e_Å": -0.63}, {"state": "the path's start", "is": "a minimum", "energy_eV": -0.53, "lengths_Å": {"H114–N147": 2.54, "Si133–O113": 3.65, "O113–H114": 0.97, "Si133–N147": 1.75}}, {"state": "intermediate 1", "is": "a minimum", "energy_eV": -0.56, "lengths_Å": {"H114–N147": 2.21, "Si133–O113": 3.85, "O113–H114": 0.98, "Si133–N147": 1.76}}, {"state": "the saddle", "is": "a saddle", "energy_eV": 1.07, "lengths_Å": {"H114–N147": 1.02, "Si133–O113": 1.83, "O113–H114": 2.38, "Si133–N147": 2.19}, "angles_deg": {"O113–H114–N147": 95, "Si133–N147–H114": 106, "H114–O113–Si133": 77, "N147–Si133–O113": 82}, "imaginary_wavenumber_per_cm": 75, "stiff_vibrations_per_cm": [1465, 3432], "bonded_neighbours_Å": {"O113": "Si87 1.65, Si133 1.83", "H114": "N147 1.02", "Si133": "O113 1.83, C134 1.89, C138 1.93, C142 1.94, N147 2.19", "N147": "H114 1.02, C146 1.47, C148 1.48, Si133 2.19"}, "bader_charges_e": {"O113": -1.66, "H114": 0.45, "Si133": 2.98, "N147": -1.16}, "gap_eV": {"r²SCAN+rVV10": 2.75, "HSE06-D3(BJ)": 3.34}, "dipole_e_Å": -0.73}, {"state": "intermediate 2", "is": "a minimum", "energy_eV": -0.8, "lengths_Å": {"H114–N147": 1.01, "Si133–O113": 1.67, "O113–H114": 4.09, "Si133–N147": 4.27}, "stiff_vibrations_per_cm": [1477, 3500], "bonded_neighbours_Å": {"O113": "Si87 1.64, Si133 1.67", "H114": "N147 1.01", "Si133": "O113 1.67, C142 1.86, C138 1.87, C134 1.88", "N147": "H114 1.01, C146 1.45, C148 1.45"}, "bader_charges_e": {"O113": -1.69, "H114": 0.35, "Si133": 3.04, "N147": -1.04}, "gap_eV": {"r²SCAN+rVV10": 2.41, "HSE06-D3(BJ)": 3.22}, "dipole_e_Å": -0.86}, {"state": "the path's end", "is": "a minimum", "energy_eV": -1.08, "lengths_Å": {"H114–N147": 1.02, "Si133–O113": 1.66, "O113–H114": 5.37, "Si133–N147": 4.47}, "stiff_vibrations_per_cm": [1448, 3492], "bonded_neighbours_Å": {"O113": "Si87 1.64, Si133 1.66", "H114": "N147 1.02", "Si133": "O113 1.66, C142 1.86, C134 1.88, C138 1.88", "N147": "H114 1.02, C148 1.46, C146 1.46"}, "bader_charges_e": {"O113": -1.69, "H114": 0.4, "Si133": 3.05, "N147": -1.07}, "gap_eV": {"r²SCAN+rVV10": 2.77, "HSE06-D3(BJ)": 3.36}, "dipole_e_Å": -0.59}, {"state": "the surface after the step", "is": "a minimum", "lengths_Å": {"Si133–O113": 1.66}, "bonded_neighbours_Å": {"O113": "Si87 1.64, Si133 1.66", "Si133": "O113 1.66, C142 1.86, C138 1.87, C134 1.88"}, "bader_charges_e": {"O113": -1.7, "Si133": 3.05}, "gap_eV": {"r²SCAN+rVV10": 2.77, "HSE06-D3(BJ)": 3.36}, "band_edges_from_the_vacuum_eV": {"r²SCAN+rVV10": {"highest_filled": -5.56, "lowest_empty": -2.79}, "HSE06-D3(BJ)": {"highest_filled": -6.05, "lowest_empty": -2.69}}, "dipole_e_Å": -0.74}, {"state": "the leaving gas", "is": "a molecule of C₂H₇N", "lengths_Å": {"H114–N147": 1.01}, "stiff_vibrations_per_cm": [1477, 3516], "bonded_neighbours_Å": {"H114": "N147 1.01", "N147": "H114 1.01, C146 1.45, C148 1.45"}, "bader_charges_e": {"H114": 0.34, "N147": -1.03}, "homo_lumo_gap_eV": {"r²SCAN+rVV10": 5.15, "HSE06-D3(BJ)": 5.59}}]}, "structures": {"about": "Positions in Å of the reacting groups and the atoms that hold them, with the vacuum along +z. The slab is periodic in its plane, so two bonded atoms may be printed a cell apart. The minima and saddles are r²SCAN+rVV10's.", "the path's start": "Si87 -5.31 9.20 15.28; O113 -5.15 9.13 16.92; H114 -5.79 8.62 17.44; Si133 -5.26 9.28 20.57; C134 -3.54 9.80 20.06; H135 -3.39 9.72 18.98; H136 -3.36 10.85 20.34; H137 -2.76 9.21 20.55; C138 -6.54 10.51 19.98; H139 -6.19 11.53 20.16; H140 -7.49 10.39 20.51; H141 -6.74 10.40 18.92; C142 -5.32 9.17 22.44; H143 -6.31 8.86 22.79; H144 -5.11 10.15 22.89; H145 -4.59 8.47 22.83; C146 -4.60 6.70 20.00; N147 -5.60 7.74 19.82; C148 -6.94 7.20 20.01; H149 -3.61 7.07 19.73; H150 -4.82 5.85 19.35; H151 -4.56 6.31 21.03; H152 -7.69 7.98 19.86; H153 -7.09 6.76 21.01; H154 -7.14 6.42 19.27", "the saddle": "Si87 -5.33 9.23 15.50; O113 -5.24 9.20 17.15; H114 -4.64 7.09 18.07; Si133 -5.32 9.50 18.95; C134 -3.58 10.04 19.46; H135 -2.74 9.61 18.91; H136 -3.48 11.12 19.38; H137 -3.44 9.79 20.52; C138 -6.37 11.12 18.95; H139 -5.79 11.88 19.49; H140 -7.27 10.95 19.54; H141 -6.78 11.51 18.03; C142 -6.13 9.09 20.66; H143 -7.18 8.80 20.59; H144 -6.12 10.04 21.20; H145 -5.62 8.36 21.28; C146 -3.68 6.98 19.84; N147 -4.84 7.36 19.03; C148 -6.00 6.51 19.41; H149 -2.77 7.44 19.45; H150 -3.55 5.89 19.84; H151 -3.82 7.30 20.87; H152 -6.86 6.79 18.80; H153 -6.23 6.65 20.46; H154 -5.76 5.46 19.25", "the path's end": "Si87 -5.32 9.23 15.36; O113 -5.26 9.26 17.00; H114 -6.51 4.23 18.40; Si133 -5.35 9.31 18.65; C134 -4.11 8.12 19.41; H135 -3.07 8.46 19.31; H136 -4.32 8.10 20.48; H137 -4.19 7.10 19.05; C138 -4.93 10.96 19.43; H139 -3.98 11.41 19.14; H140 -4.87 10.75 20.51; H141 -5.71 11.72 19.32; C142 -7.02 8.87 19.35; H143 -7.79 9.53 18.96; H144 -6.96 9.00 20.44; H145 -7.30 7.85 19.13; C146 -4.98 4.35 19.75; N147 -6.12 4.92 19.05; C148 -7.18 5.32 19.97; H149 -4.23 4.01 19.02; H150 -5.25 3.49 20.38; H151 -4.53 5.11 20.39; H152 -8.03 5.70 19.41; H153 -6.81 6.11 20.62; H154 -7.51 4.48 20.60"}, "run_times": ["search for the step's paths with the learned potential PET-MAD and D3(BJ) (154 atoms): 13,221 s on 16 vCPUs (AMD EPYC).", "first guesses at the step's saddles with the learned potential PET-MAD and D3(BJ) (154 atoms): 700 s on 16 vCPUs (AMD EPYC).", "searches for saddles and their ends with a learned potential, and not DFT, 2 runs (154 atoms): 18 to 230 s each on one shared H100.", "relaxations with a learned potential, and not DFT, 2 runs (144 to 154 atoms): 29 to 50 s each on one shared H100.", "checks of the proposed structures with the learned potential PET-MAD and D3(BJ), 2 runs (154 atoms): 38 to 54 s each on 8 vCPUs (Intel Xeon).", "r²SCAN+rVV10 relaxation in our DFT code, with the learned potential PET-MAD choosing the steps, 10 runs (132 to 154 atoms): 40 to 111 s each on 16 vCPUs (AMD EPYC, Intel Xeon).", "r²SCAN+rVV10 single point in our DFT code, with a search for lower electronic states, 15 runs (132 to 154 atoms): 40 to 100 s each on 16 vCPUs (AMD EPYC, Intel Xeon).", "r²SCAN+rVV10 relaxation of a molecule in our DFT code, with the learned potential PET-MAD choosing the steps, 3 runs (10 to 22 atoms): 17 to 37 s each on 8 vCPUs (AMD EPYC).", "r²SCAN+rVV10 single point of a molecule in our DFT code, with a search for lower electronic states, 3 runs (10 to 22 atoms): 18 to 52 s each on 8 vCPUs (AMD EPYC).", "r²SCAN+rVV10 search for saddles and their ends in our DFT code, with the learned potential PET-MAD choosing the steps (154 atoms): 1,431 s on 16 vCPUs (AMD EPYC).", "search for the lowest product with the learned potential PET-MAD and D3(BJ) (154 atoms): 475 s on 16 vCPUs (Intel Xeon).", "rev-vdW-DF2 single point of a molecule in our DFT code, with a search for lower electronic states, 2 runs (10 to 22 atoms): 30 to 38 s each on 8 vCPUs (AMD EPYC, Intel Xeon).", "RPBE single point of a molecule in our DFT code, with a search for lower electronic states, 2 runs (10 to 22 atoms): 11 to 18 s each on 8 vCPUs (AMD EPYC).", "HSE06-D3(BJ) single point of a molecule in our DFT code, with a search for lower electronic states (22 atoms): 15 s on one H200.", "ωB97M-V single point of a molecule in our DFT code, with a search for lower electronic states (22 atoms): 19 s on one H200.", "HSE06-D3(BJ) single point of a molecule in our DFT code, with a search for lower electronic states (10 atoms): 22 s on 8 vCPUs (AMD EPYC).", "ωB97M-V single point of a molecule in our DFT code, with a search for lower electronic states (10 atoms): 134 s on 8 vCPUs (Intel Xeon).", "rev-vdW-DF2 single point in our DFT code, with a search for lower electronic states (132 atoms): 56 s on 16 vCPUs (Intel Xeon).", "RPBE single point in our DFT code, with a search for lower electronic states (132 atoms): 29 s on 16 vCPUs (AMD EPYC).", "HSE06-D3(BJ) single point in our DFT code, with a search for lower electronic states (132 atoms): 14 s on one H200.", "ωB97M-V single point in our DFT code, with a search for lower electronic states (132 atoms): 25 s on one H200.", "rev-vdW-DF2 single points on 5 structures in our DFT code, with a search for lower electronic states (154 atoms): 231 s on 16 vCPUs (AMD EPYC).", "RPBE single points on 5 structures in our DFT code, with a search for lower electronic states (154 atoms): 164 s on 16 vCPUs (Intel Xeon).", "HSE06-D3(BJ) single points on 5 structures in our DFT code, with a search for lower electronic states (154 atoms): 55 s on one H200.", "ωB97M-V single points on 5 structures in our DFT code, with a search for lower electronic states (154 atoms): 103 s on one H200.", "r²SCAN+rVV10 force constants by finite differences in our DFT code, 6 runs (132 to 154 atoms): 212 to 405 s each on 16 vCPUs (AMD EPYC, Intel Xeon).", "r²SCAN+rVV10 force constants by finite differences in our DFT code, 2 runs (10 to 22 atoms): 79 to 278 s each on 8 vCPUs (AMD EPYC).", "single points of a molecule or a capped cluster in HSE06-D3(BJ), ωB97M-V, r²SCAN+rVV10, in a triple-zeta basis, in our DFT code, 8 runs (6 to 28 atoms): 4 to 36 s each on 8 vCPUs (AMD EPYC, Intel Xeon).", "CCSD(T) of a molecule or a capped cluster in a triple-zeta basis, with MP2 in a quadruple-zeta one, in our DFT code, 2 runs (6 to 10 atoms): 5 to 25 s each on 8 vCPUs (AMD EPYC, Intel Xeon).", "CCSD(T) of a molecule or a capped cluster in a triple-zeta basis, with MP2 in a quadruple-zeta one, in our DFT code, 6 runs (18 to 28 atoms): 57 to 324 s each on 16 vCPUs (AMD EPYC, Intel Xeon)."]}